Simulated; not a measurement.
{"series": "A free film of polar orthorhombic (Pca2₁) ZrO2 with (100) faces, 8 layers of cations thick, bare", "what_changes": "the strain", "about": "These values are gathered from the members' own records, and the series may have further members that aren't given here. A pair of members is compared in the methods that have both. The methods disagree on it if two put it in opposite orders, each by more than any stated margin, and it's otherwise too close to tell if one is within that margin. Signs are counted likewise. A percentage is null where the mean size is within the margin. Agreement between methods doesn't show that they're right.", "quantities": [{"quantity": "the film's energy over the compound's usual crystal, in meV per cation", "methods_and_checks": ["Single points, in VASP unless another code is named, on r²SCAN+rVV10 structures that the learned potential PET-MAD searched, at 0 K with static nuclei. One-shot HSE06 is HSE06's energy and levels on r²SCAN+rVV10's orbitals, without self-consistency. r²SCAN+rVV10's bare surface energies, as means over Wulff shapes, against 17 measured on oxides, nearly all by calorimetry on powders: 28% off on average (our mark is 25%), and 7 are too large in size; the changes between them are 79% off (mark 50%), and 37 of 49 go the right way. This missed our marks. The measurements disagree too: monoclinic ZrO2 has 3.45 J/m² by its heat of solution (Radha et al., 2009), and 1.93 by that of adsorbing water (Drazin and Castro, 2015). r²SCAN+rVV10's shifts of the outer atoms, against 18 from diffraction on TiO2, Al2O3, MgO and ZnO: 64% off on average (our mark is 40%), and 12 are too large in size; 16 of 18 have the right sign. This missed our marks. A search with twice the effort, from another seed, found a lower form, by over 0.02 J/m², in 0 of 40 bare films that keep their phase. The largest gain was 0.00 J/m², or 0% of their mean surface energy. The records give the forms so found, but a film with no such start may have missed as much."], "members": [{"member": "at its crystal's own lattice", "r²SCAN+rVV10": 391.0, "r²SCAN": 353.5, "PBEsol": 346.1, "LDA": 390.5, "one-shot HSE06": 339.2, "HSE06": 339.7}, {"member": "with its lattice free", "note": "It has left its phase, as it was cut. The levels' k-mesh misses the film's lowest empty level, so its electron affinity and gap aren't given.", "r²SCAN+rVV10": 323.8, "r²SCAN": 287.8, "PBEsol": 274.2, "LDA": 311.8, "one-shot HSE06": 272.9, "HSE06": 272.9}], "agreement": {"margin": 3.0, "all methods": {"on_each_member's_sign": {"agree": 2, "disagree": 0}, "on_each_pair's_order": {"agree": 1, "disagree": 0}}, "r²SCAN against r²SCAN+rVV10": {"on_each_member's_sign": {"agree": 2, "disagree": 0}, "on_each_pair's_order": {"agree": 1, "disagree": 0}, "mean_difference": -36.8, "mean_absolute_difference_as_percent_of_the_mean_size": 10.3, "mean_absolute_difference_in_changes_between_members_as_percent_of_their_mean_size": 2.2}, "PBEsol against r²SCAN+rVV10": {"on_each_member's_sign": {"agree": 2, "disagree": 0}, "on_each_pair's_order": {"agree": 1, "disagree": 0}, "mean_difference": -47.2, "mean_absolute_difference_as_percent_of_the_mean_size": 13.2, "mean_absolute_difference_in_changes_between_members_as_percent_of_their_mean_size": 7.0}, "LDA against r²SCAN+rVV10": {"on_each_member's_sign": {"agree": 2, "disagree": 0}, "on_each_pair's_order": {"agree": 1, "disagree": 0}, "mean_difference": -6.25, "mean_absolute_difference_as_percent_of_the_mean_size": 1.7, "mean_absolute_difference_in_changes_between_members_as_percent_of_their_mean_size": 17.1}, "one-shot HSE06 against r²SCAN+rVV10": {"on_each_member's_sign": {"agree": 2, "disagree": 0}, "on_each_pair's_order": {"agree": 1, "disagree": 0}, "mean_difference": -51.4, "mean_absolute_difference_as_percent_of_the_mean_size": 14.4, "mean_absolute_difference_in_changes_between_members_as_percent_of_their_mean_size": 1.3}, "HSE06 against r²SCAN+rVV10": {"on_each_member's_sign": {"agree": 2, "disagree": 0}, "on_each_pair's_order": {"agree": 1, "disagree": 0}, "mean_difference": -51.1, "mean_absolute_difference_as_percent_of_the_mean_size": 14.3, "mean_absolute_difference_in_changes_between_members_as_percent_of_their_mean_size": 0.6}}}]}